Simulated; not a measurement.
{"formula": "K2CO3", "space_group": "C2/c", "property": "lattice thermal conductivity", "of": {"temperature_K": 300}, "method": {"name": "harmonic phonons by finite displacements in r²SCAN", "program": "Our DFT code for the forces and phonopy 4.13 for the interpolation, with our own scripts for the force constants and sums", "known_error": "In our tests of r²SCAN, 11 of 136 crystals with a measured structure had an imaginary mode, and in 7 crystals whose lowest mode was at 20i to 73i cm⁻¹, VASP's lay within 9 cm⁻¹ of it."}, "notes": ["Wavevectors q are in the reciprocal axes of the conventional cell. After ≡ comes the shortest equivalent one.", "The remaining notes are on the crystal's structure and ground state.", "The gap in r²SCAN is typically 20 to 30% too narrow, by our tests."], "caution": "Some of these results are doubtful; see the notes after them.", "structure": {"cell": {"a": 5.592, "b": 10.033, "c": 6.752, "beta": 100.83}, "sites": [["K", "4a", 0, 0, 0], ["K", "4e", 0, 0.3344, 0.25], ["C", "4e", 0, 0.6681, 0.25], ["O", "4e", 0, 0.7969, 0.25], ["O", "8f", 0.1719, 0.3959, 0.6872]], "relaxed_in": "r²SCAN", "starting_structure": "a calculated one from the Materials Project"}, "values": {"conductivity_W_per_m_K": null}, "ground_state": {"method": "r²SCAN", "program": "our DFT code", "energy_above_hull_meV_per_atom": 0, "magnetic_order": "none"}, "notes_on_the_results": {"notes": ["No conductivity was calculated, since the Boltzmann equation needs every phonon to be real.", "There are imaginary modes at 1 of the 6 wavevectors that were calculated. The lowest calculated mode is 34i cm⁻¹ at the zone-boundary point q = (1, 0, 0) ≡ (0, 1, 0). It has 57% of its kinetic energy on K and 43% on O, and moves the atoms mostly along c. O moves furthest. So the crystal would distort at 0 K, unless zero-point motion prevents it. Heat can make such a structure stable, which harmonic phonons can't show."]}, "run_times": {"this_property": ["Our DFT code, r²SCAN single point, 94 runs: from 10 s (12 atoms, 4×4×4 k-mesh) to 28 s (24 atoms, 32 k-points) on 4 vCPUs (AMD EPYC), summing to 30 min.", "Our DFT code, r²SCAN DFPT permittivity and Born charges with their ground state (12 atoms, 48 k-points, further k-points of its own for the field's response): 10 s on 16 vCPUs (AMD EPYC).", "phonopy, phonon spectrum and thermal properties from given force constants (12 atoms): 4 s on 4 vCPUs (AMD EPYC).", "phonopy, phonon density of states from given force constants (12 atoms): 3 s on 4 vCPUs (AMD EPYC).", "Together these used 2.0 vCPU-hours."]}}